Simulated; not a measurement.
{"formula": "KBr", "space_group": "Fm-3m", "property": "the band gap in LAK, TASK, mTASK or HLE17, semilocal stand-ins for a hybrid", "method": {"name": "a meta-GGA made for gaps, starting from the crystal as relaxed in r²SCAN+rVV10", "program": "VASP 6.6.1", "settings": {"functional": "HLE17"}, "run_in": "HLE17", "in_general": "Each meta-GGA is self-consistent on the ground state's structure and magnetic order, without spin–orbit coupling. In our tests against measured gaps, mean errors for s–p semiconductors and wide-gap insulators were: TASK +0.1 and −0.5 eV, mTASK +0.4 and +0.5, LAK −0.2 and −2.4, HLE17 −0.3 and −1.7, and r²SCAN −0.6 and −2.5. All were low for oxides with empty d shells, and TASK averaged −0.7 in oxides and fluorides. VASP gives the levels, and our own scripts find the band edges. Any check in GPAW calls Libxc through a wrapper of our own for LAK and HLE17, and makes some of its PAW files afresh.", "caveats": ["HLE17's authors scaled its exchange and correlation empirically, partly to match semiconductors' measured band gaps, and this crystal may have been among those used."]}, "values": {"band_gap_in_HLE17_in_eV": 6.11, "excess_of_the_least_direct_gap_over_the_band_gap_in_HLE17_in_eV": 0}, "structure": {"cell": {"a": 6.54}, "sites": [["K", "4a", 0, 0, 0], ["Br", "4b", 0.5, 0.5, 0.5]], "relaxed_in": "r²SCAN+rVV10", "starting_structure": "a measured one from the Crystallography Open Database"}, "notes_on_the_results": {"notes": ["Band gap in HLE17, by VASP, on the structure that r²SCAN+rVV10 gave: 6.11 eV, direct, at Γ.", "Band gap in r²SCAN+rVV10 itself, by our DFT code in the ground state: 5.05 eV, direct, at Γ."]}, "run_times": {"this_calculation": ["VASP, HLE17 ground state and band-edge search (2 atoms, 5×5×5 k-mesh): 28 s on 16 vCPUs (AMD EPYC)."]}}